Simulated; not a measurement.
{"formula": "Ta5W3", "space_group": "P4/mmm", "property": "Raman spectrum", "method": {"name": "harmonic modes at Γ, from force constants by perturbation theory in r²SCAN", "program": "The DFT code, with our own scripts for the modes and their symmetries", "known_error": "In our tests on 8 metals, half of 23 measured Raman lines were met within 2.1%, but three were 13 to 15% off."}, "notes": ["The lines' areas aren't calculated.", "The k-points can move a metal's low modes far: in our tests a denser mesh raised one by half in one metal, and made a large imaginary one real in another.", "The values leave out spin–orbit coupling."], "caution": "Some of these results are doubtful; see the notes after them.", "structure": {"cell": {"a": 3.244, "c": 13.003}, "sites": [["Ta", "1a", 0, 0, 0], ["Ta", "2g", 0, 0, 0.244], ["Ta", "2h", 0.5, 0.5, 0.3788], ["W", "1b", 0, 0, 0.5], ["W", "2h", 0.5, 0.5, 0.1248]], "relaxed_in": "r²SCAN", "starting_structure": "a calculated one from the Open Quantum Materials Database"}, "values": {"lines_allowed_by_symmetry": 6, "strongest_line_cm-1": null, "strongest_line_percent_of_area": null, "strongest_line_efficiency_1e-9_per_cm_per_sr": null, "total_efficiency_1e-9_per_cm_per_sr": null, "lines": [{"frequency_cm-1": 35, "symmetry": "Eg", "kinetic_energy_and_motion": "Ta 83%, W 17%"}, {"frequency_cm-1": 112, "symmetry": "Eg", "kinetic_energy_and_motion": "W 52%, Ta 48%"}, {"frequency_cm-1": 115, "symmetry": "A1g", "kinetic_energy_and_motion": "Ta 69%, W 31%"}, {"frequency_cm-1": 170, "symmetry": "Eg", "kinetic_energy_and_motion": "Ta 69%, W 31%"}, {"frequency_cm-1": 173, "symmetry": "A1g", "kinetic_energy_and_motion": "Ta 96%"}, {"frequency_cm-1": 180, "symmetry": "A1g", "kinetic_energy_and_motion": "W 66%, Ta 34%"}], "optical_modes_by_where_symmetry_allows_them": {"Raman": "3A1g + 3Eg", "infrared": "4A2u + 4Eu"}}, "ground_state": {"method": "r²SCAN", "program": "dft", "energy_above_hull_meV_per_atom": 2, "magnetic_order": "none"}, "notes_on_the_results": {"notes": ["In r²SCAN the crystal has no gap, so any laser would be in resonance.", "A separate calculation of its harmonic spectrum, by frozen waves, found no imaginary mode at its own wavevectors."]}, "run_times": {"this_property": ["r²SCAN DFPT Γ-point phonons with their ground state (8 atoms, 676 k-points): 4.7 min on 16 vCPUs (Intel Xeon)."]}}